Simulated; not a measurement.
{"formula": "Hf2SbSe6", "space_group": "C2/m", "property": "Bader charges", "method": {"name": "r²SCAN+rVV10, with Bader's analysis of the density", "program": "our DFT code", "known_error": "In our tests on over 100 crystals, our DFT code's and VASP's mean charges of an element differed by 0.01 e in the median, and by about 0.3 e at most, in perchlorates, where our DFT code's match a calculation with all the electrons."}, "notes": ["Sites are numbered by element in the order of the structure's list, and are given only where an element's atoms differ by 0.05 e or more.", "A Bader charge is not an oxidation state: in a salt it's usually smaller, and in an alloy it also counts how the atoms share the space.", "Our own script averages the atoms' charges, and gives any maximum of the density on a bond between two like atoms of a non-metal or metalloid to those atoms.", "Electrons between the atoms, as in an electride, count as an atom's unless the density has a maximum there.", "The values leave out spin–orbit coupling."], "values": {"mean_charges_e": {"Hf": 2.08, "Sb": 1.15, "Se": -0.88}, "charges_of_unlike_sites_e": {"Se1": -0.9, "Se2": -1.05, "Se3": -0.7}, "mean_basin_volumes_Å3": {"Hf": 13.1, "Sb": 19.3, "Se": 31.9}}, "structure": {"cell": {"a": 17.075, "b": 3.746, "c": 7.623, "beta": 103.47}, "sites": [["Hf", "4i", 0.3295, 0, 0.6609], ["Sb", "2a", 0, 0, 0], ["Se", "4i", 0.1668, 0, 0.0894], ["Se", "4i", 0.1698, 0, 0.5902], ["Se", "4i", 0.4926, 0, 0.7327]], "relaxed_in": "r²SCAN+rVV10", "starting_structure": "a calculated one from the Alexandria database"}, "ground_state": {"method": "r²SCAN+rVV10", "program": "our DFT code", "energy_above_hull_meV_per_atom": 42, "magnetic_order": "none"}, "run_times": {"this_property": ["Our DFT code, r²SCAN+rVV10 single point with Bader charges (9 atoms, 450 k-points): 21 s on 16 vCPUs (AMD EPYC)."]}}